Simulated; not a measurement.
{"formula": "Cs3Ag2AcF9", "space_group": "P-3m1", "property": "magnetic ground state among collinear orders", "method": {"name": "r²SCAN", "program": "dft", "known_error": "On oxides and halides that come out as metals without a U in our tests, it told rightly whether a magnet has a net moment or is an antiferromagnet in 25 of 44, and gave moments to 32 of 38 that have no magnetic order."}, "notes": ["The moments are spins alone, and a site's is that within a sphere whose radius is about 0.4 of its atom's shortest bond.", "A label such as F1 counts that element's sites, in the structure's order.", "The values with spin–orbit coupling rest on a further run, with no atom moved and the spins started along c. All the others leave it out.", "Without a U, r²SCAN can turn an insulating oxide or halide with moments into a metal.", "r²SCAN can give a metal moments that are too large, or that the real one lacks, and can choose the wrong order."], "caution": "Some of these results are doubtful; see the notes after them.", "values": {"magnetic_order": "ferromagnetic", "kind_of_order_is_decided_in_this_method": false, "net_moment_μB_per_formula_unit": 1.0, "magnetisation_T": 0.038, "site_moments_μB": {"Ag": 0.31, "F1": 0.09}, "spin_polarisation_at_fermi_level_percent": -100, "whole_band_gap_of_the_insulating_spin_eV": 3.76, "with_spin_orbit": {"sizes_of_spin_moments_μB": {"Ag": 0.31}, "net_spin_moment_μB_per_formula_unit": 0.98}, "without_it_on_the_same_k_points": {"sizes_of_spin_moments_μB": {"Ag": 0.31}, "net_spin_moment_μB_per_formula_unit": 1.0}, "list_of_orders": [{"order": "parallel spins", "energy_meV_per_magnetic_atom": 0}, {"order": "spins opposed in none of the Ag–Ag pairs at 4.56 Å and all at 6.90 Å", "energy_meV_per_magnetic_atom": 1.0}, {"order": "spins opposed in 1/6 of the Ag–Ag pairs at 4.56 Å and 1/3 at 6.90 Å", "energy_meV_per_magnetic_atom": 17.2}, {"order": "spins opposed in 1/3 of the Ag–Ag pairs at 4.56 Å and 2/3 at 6.90 Å", "energy_meV_per_magnetic_atom": 29}]}, "structure": {"cell": {"a": 6.501, "c": 8.369}, "sites": [["Cs", "1a", 0, 0, 0], ["Cs", "2d", "1/3", "2/3", 0.2824], ["Ag", "2d", "1/3", "2/3", 0.8458], ["Ac", "1b", 0, 0, 0.5], ["F", "3e", 0.5, 0, 0], ["F", "6i", 0.1675, 0.8325, 0.6758]], "relaxed_in": "r²SCAN", "starting_structure": "a calculated one from the Alexandria database"}, "ground_state": {"method": "r²SCAN", "program": "dft", "energy_above_hull_meV_per_atom": 72}, "notes_on_the_results": {"notes": ["By their coarse meshes of k-points, the list's energies can be several meV off.", "The polarisation is averaged over about 0.1 eV, and is negative since it favours the minority spin.", "The magnetic order is undecided, since the lowest states are too close to rank with confidence. One of them has opposed spins and no net moment, and the values are for another. The pairs that F bridges at over 140° are Ag–F–Ag at 4.56 Å (180°).", "This is the lowest state found from 12 collinear starts. The list's distances and energies, per Ag, are from rougher runs with fewer k-points, on the structure relaxed from parallel spins. With the full k-points, and relaxed only where that promised a gain, the best other state lies 1.2 meV per Ag higher. The list leaves out further states, from +30 up.", "The Ag ions lie on a symmetry axis and, by a rough count from the net moment, may have their d level partly filled. Uniform strains that split it led to no clearly lower state, but no run started from a Jahn–Teller distortion that alternates from ion to ion. So r²SCAN could have missed a gap that needs such a distortion, or an order of the orbitals or charges.", "The ground state's Fermi level lies about 0.2 eV below a gap of about 3.2 eV, with 1 hole between them for every 15 atoms. It is a half-metal, with its gap in the majority spin."]}}